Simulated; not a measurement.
{"formula": "CaMnF5", "space_group": "C2/c", "property": "lattice thermal conductivity", "of": {"temperature_K": 300}, "method": {"name": "harmonic phonons by finite displacements in r²SCAN+U", "program": "Our DFT code for the forces and phonopy 4.13 for the interpolation, with our own scripts for the force constants and sums", "known_error": "In our tests of r²SCAN, 11 of 136 crystals with a measured structure had an imaginary mode, and in 7 crystals whose lowest mode was at 20i to 73i cm⁻¹, VASP's lay within 9 cm⁻¹ of it."}, "notes": ["Wavevectors q are in the reciprocal axes of the conventional cell.", "The remaining notes are on the crystal's structure and ground state.", "In our tests on five chlorides and bromides, the gap in r²SCAN with a U was up to 1.5 eV too narrow. We have tested no fluoride, whose gap may be several eV too narrow.", "r²SCAN+U can choose the wrong magnetic order, or give one to a crystal that really has none."], "caution": "Some of these results are doubtful; see the notes after them.", "values": {"conductivity_W_per_m_K": null}, "structure": {"cell": {"a": 9.008, "b": 6.377, "c": 7.876, "beta": 116.19}, "sites": [["Ca", "4e", 0, 0.4552, 0.25], ["Mn", "4a", 0, 0, 0], ["F", "4e", 0, 0.0946, 0.25], ["F", "8f", 0.0103, 0.2971, 0.9681], ["F", "8f", 0.2253, 0.0161, 0.6167]], "relaxed_in": "r²SCAN+U (U = 1.7 eV on Mn)", "starting_structure": "a measured one from the Crystallography Open Database"}, "ground_state": {"method": "r²SCAN+U", "program": "our DFT code", "energy_above_hull_meV_per_atom": 0, "magnetic_order": "antiferromagnetic"}, "notes_on_the_results": {"notes": ["No conductivity was calculated, since the Boltzmann equation needs every phonon to be real.", "There are imaginary modes at 1 of the 6 wavevectors that were calculated. The lowest calculated mode is 23i cm⁻¹ at q = (1/2, 1/2, 0). It has 100% of its kinetic energy on F. F moves furthest. So the crystal would probably distort at 0 K, unless zero-point motion prevents it. Heat can make such a structure stable, which harmonic phonons can't show.", "The remaining notes are on the crystal's structure and ground state.", "The crystal's relaxation began in space group P2/c with 28 atoms in the primitive cell, and ended within 0.03 Å of the higher symmetry of space group C2/c."]}, "run_times": {"this_property": ["Our DFT code, r²SCAN+U single point, 107 runs (spin-polarised): from 20 s (28 atoms, 64 k-points) to 60 s (56 atoms, 32 k-points) on 16 vCPUs (AMD EPYC), summing to 74 min.", "Our DFT code, PBEsol+U single point, 2 runs (28 atoms, 24 k-points, spin-polarised): 13 to 16 s each on 4 vCPUs (AMD EPYC).", "Our DFT code, PBEsol+U single point (28 atoms, 100 k-points, spin-polarised): 22 s on 16 vCPUs (AMD EPYC).", "Our DFT code, PBEsol+U search for the lowest filling of the orbitals (28 atoms, 9 k-points, spin-polarised, light settings): 12 s on 4 vCPUs (AMD EPYC).", "Our DFT code, PBEsol+U relaxation (28 atoms, 24 k-points, spin-polarised, 7 steps): 18 s on 16 vCPUs (AMD EPYC).", "Our DFT code, PBEsol+U single point with band energies, 3 runs (28 atoms, 100 k-points, spin-polarised): from 30 s (bands at 34 k-points) to 43 s (bands at 71 k-points) on 16 vCPUs (AMD EPYC), summing to 1.8 min.", "Our DFT code, PBEsol+U DFPT permittivity and Born charges with their ground state (28 atoms, 36 k-points, further k-points of its own for the field's response, spin-polarised): 68 s on 16 vCPUs (AMD EPYC).", "phonopy, phonon spectrum and thermal properties from given force constants (14 atoms): 7 s on 4 vCPUs (AMD EPYC).", "phonopy, phonon density of states from given force constants (14 atoms): 4 s on 4 vCPUs (AMD EPYC).", "Together these used 21 vCPU-hours."]}}